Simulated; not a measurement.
{"formula": "Y2BiGaS6", "space_group": "P2_1/m", "property": "surface energy and band edges", "of": {"face": "(1 0 -1)", "termination": "S (out of YS), with Y (out of YS) at 0.72 Å and S at 1.27 Å beneath it as cut"}, "method": {"name": "r²SCAN+rVV10 on a slab", "program": "dft"}, "notes": ["The cut isn't flat, but goes round some atoms.", "The cut breaks 4.0 Y–S (2.78 Å) bonds per nm², besides 8.1 Bi–S (3.18 Å) contacts, for the two new faces together.", "The slab is bare and stoichiometric. A learned potential (PET-OMat) chose its cut and starting positions, from which r²SCAN+rVV10 relaxed it, with its middle held.", "The values leave out spin–orbit coupling.", "The remaining notes are on the crystal's structure and ground state.", "Without spin–orbit coupling, the gap in r²SCAN+rVV10 of a compound of Pb, Bi or Po can be far wider than the real one, as it is in PbTe and Bi₂Te₃.", "With spin–orbit coupling a gap in r²SCAN+rVV10 is usually too narrow, so it needn't be nearer the real one than the gap without."], "caution": "Some of these results are doubtful; see the notes after them.", "structure": {"cell": {"a": 11.39, "b": 3.888, "c": 12.734, "beta": 116.54}, "sites": [["Y", "2e", 0.0591, 0.25, 0.1474], ["Y", "2e", 0.2571, 0.25, 0.7239], ["Bi", "2e", 0.4112, 0.25, 0.1111], ["Ga", "2e", 0.8224, 0.25, 0.5966], ["S", "2e", 0.0317, 0.25, 0.7572], ["S", "2e", 0.2723, 0.25, 0.3716], ["S", "2e", 0.499, 0.25, 0.7306], ["S", "2e", 0.6411, 0.25, 0.1032], ["S", "2e", 0.842, 0.25, 0.9369], ["S", "2e", 0.8453, 0.25, 0.4321]], "relaxed_in": "r²SCAN+rVV10", "starting_structure": "a calculated one from the Open Quantum Materials Database", "slab": {"atoms": 60, "thickness_A": 30.6, "surface_cell": {"a": 3.89, "b": 12.74, "gamma": 90.0}}}, "values": {"surface_energy_J_per_m2": null, "ionisation_energy_eV": null, "electron_affinity_eV": null}, "ground_state": {"method": "r²SCAN+rVV10", "program": "dft", "energy_above_hull_meV_per_atom": 44, "magnetic_order": "none"}, "notes_on_the_results": {"notes": ["More than 3.5 Å below the face, neighbouring atoms move 0.6 Å against each other as the slab relaxes, so it may no longer be a piece of this crystal. So its figures are unreliable, and none is given as a value."], "on_the_method": {"known_error": "None applies, since it gives no value."}}, "run_times": {"this_property": ["The learned potential PET-OMat, first guess at the structure, which DFT may not use (20 atoms): 11 s on 4 vCPUs (AMD EPYC).", "The learned potential PET-OMat, screening and relaxations of candidate slabs, 3 runs (at most 128 atoms): from 75 s (1 face) to 8.3 min (13 faces) on 16 vCPUs, summing to 11 min.", "r²SCAN+rVV10 relaxation in a fixed cell, 6 runs (cell with vacuum): from 18 s (40 atoms, 5 k-points, 5 steps) to 1.8 min (60 atoms, 12 k-points, 8 steps) on 16 vCPUs, summing to 5.0 min.", "r²SCAN+rVV10 single point, 10 runs: from 6 s (20 atoms, 36 k-points) to 30 s (60 atoms, 24 k-points, cell with vacuum) on 16 vCPUs, summing to 3.3 min.", "r²SCAN+rVV10 single point (20 atoms, 30 k-points): 25 s on 4 vCPUs (Intel Xeon).", "r²SCAN+rVV10 single point with band energies, 3 runs (60 atoms, cell with vacuum): from 71 s (6 k-points, bands at 15 k-points) to 2.0 min (12 k-points, bands at 21 k-points) on 16 vCPUs (Intel Xeon), summing to 4.9 min.", "r²SCAN+rVV10 single point with band energies, 2 runs (20 atoms, 18 k-points, bands at 1 k-point): 19 to 20 s each on 4 vCPUs (Intel Xeon).", "HSE06 single point with band energies (20 atoms, 18 k-points, bands at 6 k-points): 51 s on 16 vCPUs (AMD EPYC).", "HSE06 single point, 2 runs (40 atoms, cell with vacuum): 71 s (4 k-points) and 94 s (10 k-points) on 16 vCPUs (AMD EPYC).", "Together these used 7.5 vCPU-hours.", "These runs were for 3 cuts of its faces together."]}}